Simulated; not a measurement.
{"formula": "HfO2", "space_group": "Pca2_1", "property": "point defect", "of": {"defect": "Be on Hf's site"}, "method": {"name": "HSE06 supercell at one k-point, with the atoms relaxed from where r²SCAN left them after a search in PBEsol, and corrected for its size, with r²SCAN's changes of energy in a larger supercell of 192 atoms", "program": "VASP 6.6.1, with our DFT code for the band gap and the permittivities, and pydefect 0.10.1 for the correction", "known_error": "This sort of defect wasn't checked systematically, but donors' levels deeper than 0.1 eV were 0.3 eV from measured ones on average, and anion vacancies' 0.5 eV; those tests had no larger supercell and no relaxation in the hybrid. This method failed a later check on impurities of many sorts, though it would have passed without the cases in Ge. It missed 11 of 52 measured levels, and we allowed at most a fifth. With each missed one put at a band edge, it was off by 17% of the gap on average, and a guess of mid-gap by 24%. That leaves out 54 more, which it hadn't settled or hadn't been run for. Of the 33 in hosts other than Ge it missed 2, and was off by 9%, against that guess's 24%."}, "notes": ["Charges from +2 to −2 were calculated, in a supercell of 96 atoms whose images lie 10.5 Å apart. There, at one mean-value k-point, away from Γ, VASP relaxed 54 defect structures with PBEsol, and then, with r²SCAN, the best at each charge that the defect held. A relaxation stops, often at its first step in the second functional, once it is predicted to gain under 4 meV more in the first or 8 meV in the second, and that gain is counted. One that runs out of steps may have up to 50 meV left. The size correction (after Kumagai and Oba) uses a static permittivity of 19 to 24 by axis.", "This Be has no valence electron left to give once the defect's charge is −2, so at 0 and +2 the further holes are on the host's atoms. Only the nearest neighbours are listed, so longer bonds may be left out.", "The remaining notes are on the crystal's structure and ground state.", "The gap in r²SCAN is typically 20 to 30% too narrow, by our tests."], "caution": "Some of these results are doubtful; see the notes after them.", "values": {"host_band_gap_eV": 6.08, "stable_charges": null, "transition_levels": [{"charges": "+2/+1", "above_valence_band_eV": null, "below_conduction_band_eV": null}, {"charges": "+1/0", "above_valence_band_eV": null, "below_conduction_band_eV": null}, {"charges": "0/-2", "above_valence_band_eV": 1.55, "below_conduction_band_eV": 4.53}]}, "structure": {"cell": {"a": 5.247, "b": 5.031, "c": 5.06}, "sites": [["Hf", "4a", 0.0325, 0.233, 0], ["O", "4a", 0.133, 0.43, 0.3602], ["O", "4a", 0.2321, 0.9611, 0.7499]], "relaxed_in": "r²SCAN", "starting_structure": "a calculated one from the Materials Project"}, "ground_state": {"method": "r²SCAN", "program": "our DFT code", "energy_above_hull_meV_per_atom": 20, "magnetic_order": "none"}, "notes_on_the_results": {"notes": ["VASP then relaxed the perfect cell and six of the defect's structures in HSE06, on the same lattice. The perfect cell's atoms moved by up to 0.01 Å, which gained 0.02 eV, and the defect's structures were given the same moves beforehand. The valence-band top is the perfect cell's highest level, moved by r²SCAN's step from its k-point to the true top, and the gap of 6.1 eV is HSE06's by our DFT code. These values leave out spin–orbit coupling, which narrows the ground state's gap by 0.05 eV.", "The study in r²SCAN has these doubts. At a charge of +1, but for the move of the valence-band top to HSE06's, holes are bound hardly more deeply than in the perfect crystal, if at all, and may lie on the host. So that charge isn't counted. Whether a charge more positive than 0 is stable isn't known, since that turns on an energy that this method can't give. The hybrid started only from its structures, so a level beside a charge of +1 isn't settled here either.", "With r²SCAN, VASP also relaxed the states that are stable or nearly so in a larger supercell, of 192 atoms whose images lie 14.3 Å apart, and corrected them likewise. That changed their energies by +0.05 eV at +2, +0.03 eV at +1, +0.03 eV at 0, −0.02 eV at −1 and +0.05 eV at −2. HSE06 wasn't run in that cell, and its energies at those charges are given the same changes.", "As the Fermi level rises through the gap, the defect's charge seems to go from +2 to +1, then 0, then −2. (+2/+1) isn't settled, and came out 0.95 eV above the valence-band top and 5.14 eV below the conduction-band bottom. (+1/0) isn't settled, and came out 1.01 eV above the valence-band top and 5.07 eV below the conduction-band bottom. (0/−2) lies 1.55 eV above the valence-band top and 4.53 eV below the conduction-band bottom. It takes more than one electron at once (negative U), and there the charge −1 lies 0.40 eV higher.", "Counting from the valence-band top, the study from r²SCAN's energies, in the same gap, has (+2/+1) at 0.67 eV; (+1/0) at 0.97 eV; (0/−2) at 1.41 eV. Not all of that study's levels are settled.", "At a charge of −2, it has 3 O at 1.55 to 1.59 Å, where Hf had 7 O at 2.03 to 2.25 Å (of which 4 O are now 2.91 to 3.35 Å away), and lies 1.1 Å off the site. At a charge of 0, it has 4 O at 1.63 to 1.76 Å, where Hf had 7 O at 2.03 to 2.25 Å (of which 3 O are now 2.50 to 3.07 Å away), and lies 0.8 Å off the site, and one O atom has moved 1.2 Å towards the defect's site, and two O have formed a bond of 1.47 Å. At a charge of +1, with one unpaired electron and 62% of the atoms' spin on one O, it has 4 O at 1.59 to 1.76 Å, where Hf had 7 O at 2.03 to 2.25 Å (of which 3 O are now 2.51 to 3.09 Å away), and lies 1.0 Å off the site, and one O atom has moved 1.5 Å towards the defect's site, and two O have formed a bond of 1.34 Å. At a charge of +2, it has 4 O at 1.62 to 1.76 Å, where Hf had 7 O at 2.03 to 2.25 Å (of which 3 O are now 2.46 to 2.58 Å away), and lies 0.9 Å off the site, and one O atom has moved 1.8 Å off its site, and two O have formed a bond of 1.42 Å.", "The defect's own relaxation in HSE06 gained 0.10 eV at +2, 0.06 eV at +1, 0.04 eV at 0, 0.04 eV at −1 and 0.02 eV at −2.", "The following capture's numbers are only for information, and aren't settled, since one of its two states isn't counted as stable. At a charge of 0 the defect can capture an electron from the conduction-band bottom, which frees 4.13 eV. The atoms then move, by 8.2 amu^½ Å in mass-weighted distance, and give 4.12 eV to phonons, so the emission peaks at 0.01 eV. Of that relaxation, 0.28 eV is the correction for the cell's size, mostly for the ions' polarisation beyond it. The motion and its forces are only those within the cell. By the forces that set off that motion, the phonons' mean energy is 34 meV, and so the Huang–Rhys factor is 121. That makes the band 0.88 eV wide at half its height in the cold, and 1.16 eV at 300 K. The two states' parabolas cross 0.00 eV up, which is the classical barrier to capture without light. Any error in HSE06's gap passes into these energies. This capture is at the level (0/−1), 1.95 eV above the valence-band top and 4.13 eV below the conduction-band bottom. That isn't among the levels above, since the state at a charge of −1 misses being stable by 0.40 eV where it comes nearest. In that state, with one unpaired electron and 67% of the atoms' spin on one O, it has 4 O at 1.64 to 1.79 Å, where Hf had 7 O at 2.03 to 2.25 Å (of which 4 O are now 3.01 to 3.69 Å away), and lies 1.3 Å off the site.", "HSE06 often makes so wide a gap too narrow, by a few tenths of an eV or, in the widest, by over 2 eV, so levels may lie further from one edge or both than is given, and one just inside the true gap may be missed.", "This defect has no settled list of stable charges in HSE06 or DD-RSH-CAM, so the functionals aren't compared on those, or on whether it has donor or acceptor levels. The one level that can be compared is (0/−2): r²SCAN, HSE06 and DD-RSH-CAM put it 23%, 25% and 31% of the way up their gaps, and differ by 8% of the gap. Levels that aren't settled in HSE06 or DD-RSH-CAM are left out of this comparison, and the functionals may differ more on those. These results aren't independent: each hybrid starts from r²SCAN's structures and spins and tries no other charge, and r²SCAN takes HSE06's band edges.", "Across a series of dopants on Hf's site in this crystal, r²SCAN, HSE06 and DD-RSH-CAM mostly agree on the trend of the levels that all three give as values. Among 10 dopants, 29 pairs of those levels have the same charges and lie at least 5% of the gap apart in some functional, and all three put 26 of these pairs in the same order. That leaves out any level that one of them doesn't settle, on which they may agree less. On whether a dopant can turn positive, negative, both or neither anywhere in the gap, they agree for 10 of the 10 whose stable charges all three give.", "The remaining notes are on the crystal's structure and ground state.", "The crystal lies 20 meV per atom above another structure of this formula, a measured one (COD 1528988) in space group P2_1/c."]}, "run_times": {"this_property": ["Our DFT code, r²SCAN single point (12 atoms, 96 k-points): 13 s on 4 vCPUs (AMD EPYC).", "Our DFT code, HSE06 single point with band energies (12 atoms, 36 k-points, bands at 10 k-points): 60 s on 16 vCPUs (AMD EPYC).", "Our DFT code, r²SCAN single point with band energies (12 atoms, 128 k-points, bands at 4 k-points): 17 s on 4 vCPUs (AMD EPYC).", "Our DFT code, r²SCAN DFPT Γ-point phonons, permittivity and Born charges with their ground state (12 atoms, 96 k-points, further k-points of its own for the field's response): 32 s on 16 vCPUs (AMD EPYC).", "pydefect, finite-size charge corrections, 58 runs: 1 to 8 s each on 4 vCPUs, summing to 2.8 min.", "Its runs, timed or not, include those on the perfect crystal, and the semilocal search for the defect's structures."]}}